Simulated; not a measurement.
{"formula": "Ce2NiGa10", "space_group": "I4/mmm", "property": "electric field gradients and quadrupole couplings", "method": {"name": "r²SCAN", "program": "our DFT code", "known_error": "In our tests on 74 crystals, none a known magnet or with a U, 83 quadrupole couplings lay typically 10% from the measured ones, but small ones can be far off, and in four salts with nearly degenerate d orbitals Fe's Mössbauer splittings were mostly 1.6 to 3 times too large."}, "notes": ["The gradients are for atoms at rest. Vzz is the tensor's principal value of largest size. A coupling is the size of eQVzz/h, for the isotope's tabulated quadrupole moment Q (Stone, IAEA, INDC(NDS)-0833, 2021). A site's number counts its element's sites in the structure's order.", "Spin–orbit coupling is left out, which can move the gradients at and beside Ce. In our tests it moved some heavy elements' by next to nothing, and Bi's in Bi₂Se₃ by over half.", "The gradient at Ni is less sure than the known error says. In our repeats of gradients over 0.3 × 10²¹ V/m² that passed our other checks, our DFT code's and VASP's sizes differed by over a quarter at 17 of 48 sites of Ni and 12 of 44 of Ir, against 4% of all others.", "The remaining notes are on the crystal's structure and ground state.", "r²SCAN leaves the 4f electron of trivalent Ce at the Fermi level, which can make an insulator a metal. A partly filled 4f shell has several states in r²SCAN, and a calculation can end in one that is up to 0.1 eV per atom above the lowest.", "r²SCAN can give a metal moments that are too large, or that the real one lacks, and can choose the wrong order."], "caution": "Some of these results are doubtful; see the notes after them.", "values": {"sites": {"Ce": {"Vzz_1e21_V_per_m2": null}, "Ni": {"Vzz_1e21_V_per_m2": -1.76, "asymmetry": 0.47, "isotope": "61Ni", "quadrupole_coupling_size_MHz": 6.88, "highest_NQR_line_MHz": 3.57}, "Ga1": {"Vzz_1e21_V_per_m2": -5.65, "asymmetry": 0.05, "Vzz_axis": "along c", "isotope": "69Ga", "quadrupole_coupling_size_MHz": 23.4, "highest_NQR_line_MHz": 11.7}, "Ga2": {"Vzz_1e21_V_per_m2": -1.19, "asymmetry": 0.43, "Vzz_axis": "along c (towards a neighbouring Ga)", "isotope": "69Ga", "quadrupole_coupling_size_MHz": 4.92, "highest_NQR_line_MHz": 2.53}, "Ga3": {"Vzz_1e21_V_per_m2": -0.42, "asymmetry": 0.61, "Vzz_axis": "along c (towards a neighbouring Ga)", "isotope": "69Ga", "quadrupole_coupling_size_MHz": 1.75, "highest_NQR_line_MHz": 0.925}, "Ga4": {"Vzz_1e21_V_per_m2": 8.29, "asymmetry": 0.13, "Vzz_axis": "at right angles to c", "isotope": "69Ga", "quadrupole_coupling_size_MHz": 34.3, "highest_NQR_line_MHz": 17.2}}}, "structure": {"cell": {"a": 4.317, "c": 25.992}, "sites": [["Ce", "4e", 0, 0, 0.1423], ["Ni", "2a", 0, 0, 0], ["Ga", "4d", 0, 0.5, 0.25], ["Ga", "4e", 0, 0, 0.3035], ["Ga", "4e", 0, 0, 0.3963], ["Ga", "8g", 0, 0.5, 0.0487]], "relaxed_in": "r²SCAN", "starting_structure": "a calculated one from the Materials Project"}, "ground_state": {"method": "r²SCAN", "program": "our DFT code", "energy_above_hull_meV_per_atom": 0, "magnetic_order": "antiferromagnetic", "kind_of_order_is_decided_in_this_method": false}, "notes_on_the_results": {"notes": ["In 10²¹ V/m², Vzz comes out as +3.74 (asymmetry 0.40) at Ce. That isn't given as a value, since the f shell may be partly filled, and this calculation can't be relied on for which of its orbitals are filled.", "At Ga2, a coarser mesh of k-points changes the gradient by 7%.", "At Ga3, a coarser mesh of k-points changes the gradient by 15%.", "By Löwdin's projections, Ga1's p orbital along the axis of Vzz holds 0.78 electrons, and the two across it 0.63 each on average; Ga2's p orbital along the axis of Vzz holds 0.75 electrons, and the two across it 0.76 each on average; Ga4's p orbital along the axis of Vzz holds 0.57 electrons, and the two across it 0.78 each on average. These counts move charge from anions to cations, so they compare only between sites with like neighbours, and to about 0.03 electron. In our tests such counts followed large changes of a gradient, but not always those of about 10%.", "At Ni, a coarser mesh of k-points may change the gradient by up to a quarter, or by 0.04 × 10²¹ V/m² where it is small.", "The gradients are those of the magnetic state, whose order, uneven filling of the orbitals or slight distortion can give a site a gradient or an asymmetry that the structure's symmetry forbids. Where it makes a site's atoms differ, the largest is given. Vzz runs from +7.63 to +8.29 at Ga4. An NQR line leaves out the hyperfine field of that order, which would split it.", "The remaining notes are on the crystal's structure and ground state.", "The magnetic order is undecided, since the lowest states are too close to rank with confidence.", "A distortion to a lower symmetry strains the crystal by up to 0.5% and shifts atoms by up to 0.02 Å, which is averaged out in the structure that is given."]}, "run_times": {"this_property": ["Our DFT code, r²SCAN single point with electric field gradients, 2 runs (26 atoms, spin-polarised): 4.8 min (120 k-points) and 7.1 min (225 k-points) on 16 vCPUs (AMD EPYC).", "Our DFT code, r²SCAN single point (26 atoms, 225 k-points, spin-polarised): 7.3 min on 16 vCPUs (AMD EPYC).", "Together these used 5.1 vCPU-hours."]}}